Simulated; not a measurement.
{"formula": "Fe3O4", "space_group": "Fd-3m", "property": "the optical frequencies, with the atoms that move in each", "method": {"name": "lattice dynamics at Γ, starting from the crystal as relaxed in rVV10", "program": "VASP 6.6.1", "run_in": "rVV10", "as_run": ["VASP calculated the vibrations at Γ from displacements in rVV10, for the relaxed crystal, in its magnetic order."], "in_general": "The harmonic frequencies at the zone centre of the primitive cell are calculated in the ground state's own method and magnetic order, for a metal or an insulator. They leave out the longitudinal shift, anharmonicity and the rest of the zone, so they can't show that a crystal is stable. Against 15 or more crystals' measurements, r²SCAN's and HSE06's highest frequency was typically 2 or 3% off, more if soft. Our DFT code gives the force constants, or VASP the forces on displaced atoms, from which our own scripts take them. The scripts impose the crystal's symmetry and the acoustic sum rule, and find the modes.", "caveats": ["The ground state's runs didn't search the filling of the open d or f shell, so a state of lower energy, perhaps with a gap, may have been missed."]}, "notes": ["VASP calculated the vibrations at Γ from displacements in rVV10, for the relaxed crystal, in its magnetic order."], "values": {"lowest_optical_vibration_at_Γ_in_cm⁻¹": 133, "highest_vibration_at_Γ_without_the_longitudinal_shift_in_cm⁻¹": 599}, "structure": {"origin_choice": 2, "cell": {"a": 8.415}, "sites": [["Fe", "8a", 0.125, 0.125, 0.125], ["Fe", "16d", 0.5, 0.5, 0.5], ["O", "32e", 0.2545, 0.2545, 0.2545]], "relaxed_in": "rVV10", "starting_structure": "a measured one from the Crystallography Open Database"}, "notes_on_the_results": {"notes": ["Optical vibrations at Γ in cm⁻¹, each with the element that has the largest share of its kinetic energy: 133 (×3, 92% Fe), 162 (×3, 88% Fe), 176 (×2, 99% Fe), 196 (×3, 78% Fe), 251 (×2, 100% O), 262 (×3, 100% O), 291 (97% Fe), 313 (×3, 73% O), 322 (×3, 99% Fe), 342 (×3, 92% O), 396 (×3, 90% O), 419 (×2, 99% O), 519 (×3, 88% O), 536 (×3, 87% O), 587 (100% O), 599 (97% O).", "Each element's frequency in cm⁻¹, if one of its atoms moved in every primitive cell, all in step, with the other atoms held, as a root mean square over sites and directions: Fe 241 and O 399. The root mean square of all the frequencies at Γ, with the three acoustic ones as zero, is 341 cm⁻¹."]}, "run_times": {"this_calculation": ["VASP, rVV10 forces in one displaced cell for Γ phonons, 4 runs (14 atoms, 9×9×9 k-mesh, spin-polarised): 18 to 36 min each on 16 vCPUs (AMD EPYC), summing to 98 min."]}}